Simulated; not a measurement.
{"formula": "La6Co3Te", "space_group": "P2_1/m", "property": "Bader charges", "method": {"name": "r²SCAN, with Bader's analysis of the density", "program": "our DFT code", "known_error": "In our tests on over 100 crystals, our DFT code's and VASP's mean charges of an element differed by 0.01 e in the median, and by about 0.3 e at most, in perchlorates, where our DFT code's match a calculation with all the electrons."}, "notes": ["Sites are numbered by element in the order of the structure's list, and are given only where an element's atoms differ by 0.05 e or more.", "A Bader charge is not an oxidation state: in a salt it's usually smaller, and in an alloy it also counts how the atoms share the space.", "Our own script averages the atoms' charges, and gives any maximum of the density on a bond between two like atoms of a non-metal or metalloid to those atoms.", "Electrons between the atoms, as in an electride, count as an atom's unless the density has a maximum there.", "The values leave out spin–orbit coupling."], "structure": {"cell": {"a": 11.9, "b": 4.09, "c": 12.301, "beta": 107.89}, "sites": [["La", "2e", 0.0294, 0.25, 0.3979], ["La", "2e", 0.1, 0.25, 0.9387], ["La", "2e", 0.3373, 0.25, 0.5446], ["La", "2e", 0.5834, 0.25, 0.916], ["La", "2e", 0.7246, 0.25, 0.2144], ["La", "2e", 0.8048, 0.25, 0.7473], ["Co", "2e", 0.0245, 0.25, 0.164], ["Co", "2e", 0.3429, 0.25, 0.9124], ["Co", "2e", 0.8192, 0.25, 0.5075], ["Te", "2e", 0.4404, 0.25, 0.3143]], "relaxed_in": "r²SCAN", "starting_structure": "a calculated one from the Alexandria database"}, "values": {"mean_charges_e": {"La": 1.02, "Co": -1.59, "Te": -1.36}, "charges_of_unlike_sites_e": {"La1": 0.89, "La2": 0.93, "La3": 1.21, "La4": 1.12, "La5": 0.88, "La6": 1.1, "Co1": -1.57, "Co2": -1.57, "Co3": -1.64}, "mean_basin_volumes_Å3": {"La": 27.2, "Co": 26.3, "Te": 42.7}}, "ground_state": {"method": "r²SCAN", "program": "our DFT code", "energy_above_hull_meV_per_atom": 109, "magnetic_order": "none"}, "run_times": {"this_property": ["Our DFT code, r²SCAN single point with Bader charges (20 atoms, 168 k-points): 2.5 min on 16 vCPUs (Intel Xeon)."]}}